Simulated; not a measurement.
{"material": "amorphous SiO₂/largely crystalline HfO₂ with an oxide layer of 50% Hg and 50% Zr", "family": "dipole layers between amorphous silica and largely crystalline hafnia", "design": {"dopant": "Zr", "codopant": "Hg", "share": 50}, "added_cations_1e14_per_cm2": {"Hg": 3.63, "Zr": 3.63}, "method": "Learned potentials made this structure. NEP89 quenched the two films, and PET-MAD relaxed them, and then, with every mass set to 25 u, melted the middle of the stack at 5000 K, held it at 3200 K for 4.5 ps, cooled it to 1400 K in 9 ps and then to 100 K, and relaxed it. r²SCAN at 500 eV (PAW, Γ point, dipole correction) then relaxed it for up to 12 steps, towards 0.12 eV/Å. Atoms tagged 0 stayed where the potentials put them, and those tagged 2 moved as one body. The undoped stacks' and crystalline oxides' values were calculated beforehand in the DFT code, with the same PAW files. A threshold shift is the vacuum step of a blank, which is the same stack with a layer of HfO₂, less this stack's.", "check_against_measurements": "This method missed its check: for six elements, differences between mean shifts were 0.32 V off, where 0.25 was allowed and predicting no change gives 0.44. That supports a large change's direction, and not its size. The other quantities are unchecked. No measured shift was compared for Hg. No measured shift was compared for Zr.", "limits": "There is no silicon channel, gate metal or fixed charge, and the layer was put at the interface by hand. The potentials have no explicit long-range electrostatics. PET-MAD's energies favour large dipoles more than r²SCAN's do, so it probably exaggerates differences between layers. The slab's free faces can set its gap. The melt's height is fixed by an assumed volume for each oxide, which the added thickness mostly repeats.", "note": "This is one small glass. Its step scatters from glass to glass by 0.6 to 1.2 V, depending on the layer, so only the mean of many is a prediction. A state's shares are as the DFT code divides it among the atoms, and another division would give other shares.", "zero_of_the_shifts": "The blank only adds HfO₂ to HfO₂, which should shift nothing, yet its vacuum step lies 0.26 ± 0.05 V from that of the stack with no layer, for an unknown cause. So the zero of these shifts is unsure by about that much, and those from the blank were mostly more negative than the measured ones.", "r2SCAN": {"vacuum_step_hafnia_less_silica_eV": -0.228, "slab_gap_eV": 2.452, "highest_filled_state_shares": {"O": 0.94, "Si": 0.0, "Hf": 0.05, "Hg": 0.01, "Zr": 0.0}, "lowest_empty_state_shares": {"O": 0.52, "Si": 0.01, "Hf": 0.05, "Hg": 0.39, "Zr": 0.02}, "threshold_shift_V": -1.412, "largest_force_left_eV_per_angstrom": 2.743, "dopants": {"Hg": {"effective_coordination_number": 2.3, "oxygen_bond_angstrom": 2.063, "share_of_its_oxygens_on_Si": 0.3, "share_of_its_oxygens_on_Hf": 0.6}, "Zr": {"effective_coordination_number": 5.26, "oxygen_bond_angstrom": 2.088, "share_of_its_oxygens_on_Si": 0.11, "share_of_its_oxygens_on_Hf": 0.79}}, "Si_O_Si_bridges": 45, "oxygens_on_one_Si": 6, "O_O_bonds": 0}, "HSE06_on_that_structure": {"vacuum_step_hafnia_less_silica_eV": -0.223, "slab_gap_eV": 3.539}, "structure_from_the_learned_potentials": {"cell_angstrom": [10.5, 10.5, 29.0], "elements": "O O Si O Si O Si O O O O Si O Si O O Si O O O O O O Si O O O O Si O O O Si Si Si O O Si O O Si O Si O O Si Si O O Si O Si Si O Si Si O O O O O O O O O O O Si O O Si Si O O Hf Hf O O O Hf Hf O O O O Hf Hf O Hf O Hf Hf O O O O O O O Hf Hf O O O O O O O O O Hf Hf O O O Hf Hf O O Hf O Hf O O O O Hf O Hf Hf O Hf Hf O O O O O Hf O Hf O O O O Hg Zr O O Hg O Zr Zr O Hg O Zr O O O O O O Hg", "tags": "00001100111011010101000000110000100001011011001110101111010001100100101011122122111212212221211121221111211112211212122221222111222112221212122111111111111111111111", "positions_angstrom": [[2.664, 7.051, 7.383], [5.564, 3.476, 7.854], [6.219, 0.589, 6.884], [2.446, 10.055, 8.794], [4.242, 5.822, 13.148], [6.037, 1.057, 10.173], [6.163, 3.412, 6.354], [1.375, 8.033, 5.35], [6.587, 0.337, 12.664], [6.625, 7.066, 10.018], [8.077, 9.82, 10.002], [8.824, 4.387, 7.172], [4.928, 6.81, 12.046], [4.06, 3.138, 11.747], [7.292, 1.156, 7.996], [0.743, 5.428, 10.976], [5.41, 6.345, 5.86], [4.042, 7.253, 9.653], [6.736, 7.254, 5.551], [0.213, 10.268, 9.97], [0.376, 8.959, 7.602], [8.032, 5.595, 7.852], [9.531, 3.603, 8.412], [0.558, 3.048, 8.434], [3.46, 4.846, 8.433], [6.916, 9.828, 6.15], [4.686, 4.246, 12.804], [4.315, 1.512, 11.983], [0.179, 8.973, 6.003], [4.008, 6.889, 5.166], [3.392, 2.081, 8.455], [5.607, 4.732, 5.537], [1.028, 3.846, 11.327], [7.649, 8.38, 6.342], [3.836, 6.4, 8.31], [9.908, 4.815, 6.031], [5.872, 1.86, 5.887], [9.36, 0.042, 10.78], [5.21, 6.528, 7.459], [1.095, 7.85, 9.904], [9.748, 8.718, 13.139], [7.77, 8.082, 7.952], [5.232, 7.656, 10.7], [9.245, 6.684, 9.736], [9.162, 8.438, 5.704], [3.307, 0.58, 7.832], [7.859, 6.828, 8.945], [2.475, 3.345, 19.756], [0.084, 3.217, 12.432], [0.934, 4.253, 5.926], [2.719, 6.215, 13.494], [4.21, 3.451, 8.718], [7.5, 0.817, 9.56], [2.519, 3.552, 11.884], [1.052, 9.246, 9.05], [5.459, 0.363, 11.512], [0.987, 2.714, 5.304], [4.624, 3.507, 10.28], [1.383, 4.032, 7.455], [1.86, 5.415, 5.293], [4.829, 0.07, 7.58], [1.059, 3.012, 9.929], [8.75, 1.538, 10.375], [2.594, 0.757, 6.377], [7.766, 3.491, 6.372], [9.564, 10.387, 16.135], [0.278, 0.039, 5.497], [2.464, 6.873, 5.763], [5.096, 9.275, 11.072], [0.528, 1.597, 7.686], [0.034, 6.862, 10.687], [1.073, 1.298, 6.156], [2.1, 5.089, 18.077], [4.998, 6.122, 14.576], [8.876, 5.09, 19.709], [2.574, 8.63, 23.413], [1.104, 8.633, 22.019], [4.176, 9.135, 15.214], [9.074, 8.641, 21.812], [2.576, 1.628, 23.412], [8.979, 8.678, 19.736], [2.53, 10.233, 19.742], [4.923, 1.549, 18.263], [1.428, 10.381, 23.834], [10.157, 10.458, 20.219], [2.575, 5.126, 23.41], [10.492, 3.379, 22.297], [4.94, 3.44, 20.168], [7.829, 5.131, 23.397], [3.873, 6.878, 23.783], [5.238, 6.88, 22.307], [6.252, 10.374, 18.409], [3.872, 10.379, 23.788], [7.391, 5.086, 18.279], [10.31, 6.844, 20.074], [10.251, 3.34, 20.134], [9.075, 1.63, 21.815], [4.836, 8.573, 18.066], [1.107, 5.128, 22.014], [5.236, 10.38, 22.31], [3.494, 5.14, 19.591], [1.042, 3.375, 16.083], [7.635, 8.542, 18.106], [4.886, 5.18, 18.15], [3.821, 8.634, 21.827], [9.748, 2.036, 17.881], [6.949, 10.412, 16.391], [7.697, 10.318, 19.859], [7.698, 3.347, 20.017], [6.35, 8.631, 22.014], [5.239, 3.379, 22.307], [1.187, 6.89, 14.722], [10.232, 7.188, 16.247], [6.352, 1.628, 22.02], [10.096, 5.107, 18.109], [10.494, 6.88, 22.296], [0.824, 6.719, 18.074], [9.125, 6.883, 23.765], [6.682, 10.378, 23.832], [7.827, 8.631, 23.399], [9.078, 5.132, 21.812], [6.222, 3.369, 18.565], [1.428, 3.38, 23.834], [9.124, 10.383, 23.775], [3.824, 1.627, 21.826], [7.378, 1.609, 18.301], [0.005, 3.512, 14.428], [2.079, 1.601, 18.027], [7.83, 1.629, 23.403], [10.49, 10.383, 22.3], [3.872, 3.376, 23.783], [3.665, 8.653, 19.778], [8.902, 1.634, 19.732], [6.352, 5.131, 22.013], [6.683, 3.384, 23.828], [1.431, 6.877, 23.828], [4.984, 6.877, 20.182], [9.123, 3.382, 23.768], [3.465, 1.558, 19.624], [3.824, 5.126, 21.826], [6.363, 6.798, 18.557], [1.106, 1.631, 22.018], [6.684, 6.882, 23.826], [5.049, 10.288, 20.174], [2.458, 7.109, 19.407], [5.699, 10.044, 14.279], [0.977, 3.364, 18.124], [10.497, 5.431, 14.241], [6.346, 7.053, 16.515], [6.116, 4.635, 15.461], [7.799, 6.903, 20.004], [8.311, 1.54, 16.39], [4.407, 7.532, 16.172], [0.666, 8.645, 13.943], [0.94, 10.419, 17.873], [2.359, 7.139, 16.406], [8.75, 8.623, 16.251], [8.818, 2.699, 14.888], [8.55, 8.489, 14.205], [10.321, 8.677, 18.175], [9.564, 10.127, 12.318], [6.653, 3.044, 16.496], [9.925, 7.536, 12.02], [1.63, 0.748, 14.49]]}, "structure_after_r2SCAN": {"cell_angstrom": [10.5, 10.5, 29.0], "elements": "O O Si O Si O Si O O O O Si O Si O O Si O O O O O O Si O O O O Si O O O Si Si Si O O Si O O Si O Si O O Si Si O O Si O Si Si O Si Si O O O O O O O O O O O Si O O Si Si O O Hf Hf O O O Hf Hf O O O O Hf Hf O Hf O Hf Hf O O O O O O O Hf Hf O O O O O O O O O Hf Hf O O O Hf Hf O O Hf O Hf O O O O Hf O Hf Hf O Hf Hf O O O O O Hf O Hf O O O O Hg Zr O O Hg O Zr Zr O Hg O Zr O O O O O O Hg", "tags": "00001100111011010101000000110000100001011011001110101111010001100100101011122122111212212221211121221111211112211212122221222111222112221212122111111111111111111111", "positions_angstrom": [[2.664, 7.051, 7.383], [5.564, 3.476, 7.854], [6.219, 0.589, 6.884], [2.446, 10.055, 8.794], [4.436, 5.684, 13.151], [6.071, 0.986, 10.21], [6.163, 3.412, 6.354], [1.375, 8.033, 5.35], [6.57, 0.265, 12.701], [6.668, 7.021, 10.006], [8.095, 9.772, 10.013], [8.824, 4.387, 7.172], [5.159, 6.704, 12.106], [4.04, 3.009, 11.74], [7.292, 1.156, 7.996], [0.87, 5.353, 10.849], [5.41, 6.345, 5.86], [4.071, 7.152, 9.721], [6.736, 7.254, 5.551], [0.242, 10.177, 9.999], [0.376, 8.959, 7.602], [8.032, 5.595, 7.852], [9.531, 3.603, 8.412], [0.558, 3.048, 8.434], [3.46, 4.846, 8.433], [6.916, 9.828, 6.15], [4.693, 4.1, 12.769], [4.295, 1.39, 11.965], [0.179, 8.973, 6.003], [4.008, 6.889, 5.166], [3.392, 2.081, 8.455], [5.607, 4.732, 5.537], [1.057, 3.781, 11.255], [7.649, 8.38, 6.342], [3.836, 6.4, 8.31], [9.908, 4.815, 6.031], [5.872, 1.86, 5.887], [9.385, -0.009, 10.769], [5.21, 6.528, 7.459], [1.198, 7.779, 9.791], [9.987, 8.655, 13.112], [7.77, 8.082, 7.952], [5.292, 7.564, 10.726], [9.266, 6.742, 9.823], [9.162, 8.438, 5.704], [3.307, 0.58, 7.832], [7.903, 6.828, 8.944], [3.011, 2.814, 19.736], [-0.009, 3.244, 12.302], [0.934, 4.253, 5.926], [2.959, 6.211, 13.48], [4.21, 3.451, 8.718], [7.52, 0.773, 9.555], [2.468, 3.353, 11.952], [1.085, 9.216, 9.02], [5.464, 0.264, 11.522], [0.987, 2.714, 5.304], [4.569, 3.461, 10.292], [1.383, 4.032, 7.455], [1.86, 5.415, 5.293], [4.829, 0.07, 7.58], [1.107, 2.915, 9.905], [8.781, 1.486, 10.368], [2.594, 0.757, 6.377], [7.766, 3.491, 6.372], [9.835, 9.839, 16.048], [0.278, 0.039, 5.497], [2.464, 6.873, 5.763], [5.121, 9.18, 11.101], [0.528, 1.597, 7.686], [0.18, 6.805, 10.608], [1.073, 1.298, 6.156], [2.678, 4.457, 17.926], [5.246, 5.704, 14.609], [9.439, 4.579, 19.63], [3.18, 8.085, 23.344], [1.71, 8.088, 21.951], [4.511, 8.698, 15.298], [9.681, 8.096, 21.744], [3.182, 1.083, 23.344], [9.594, 8.163, 19.662], [3.116, 9.704, 19.723], [5.471, 1.019, 18.242], [2.035, 9.836, 23.765], [10.754, 9.95, 20.111], [3.181, 4.581, 23.342], [11.098, 2.834, 22.229], [5.503, 2.958, 20.051], [8.435, 4.586, 23.328], [4.479, 6.334, 23.714], [5.844, 6.335, 22.238], [6.791, 9.859, 18.408], [4.478, 9.834, 23.719], [7.946, 4.592, 18.179], [10.88, 6.224, 20.001], [10.856, 2.797, 20.048], [9.681, 1.085, 21.746], [5.364, 8.056, 18.026], [1.713, 4.584, 21.946], [5.842, 9.835, 22.241], [4.078, 4.596, 19.51], [1.852, 2.08, 15.346], [8.178, 8.063, 18.097], [5.436, 4.734, 18.015], [4.427, 8.089, 21.758], [10.307, 1.558, 17.747], [7.301, 9.898, 16.31], [8.29, 9.822, 19.81], [8.285, 2.826, 19.911], [6.956, 8.086, 21.945], [5.845, 2.834, 22.238], [1.444, 6.755, 14.772], [10.423, 6.946, 16.164], [6.959, 1.083, 21.952], [10.678, 4.51, 18.001], [11.1, 6.335, 22.227], [1.388, 6.155, 18.057], [9.732, 6.338, 23.696], [7.288, 9.833, 23.763], [8.434, 8.086, 23.33], [9.684, 4.587, 21.743], [6.788, 2.861, 18.482], [2.034, 2.835, 23.765], [9.73, 9.838, 23.707], [4.431, 1.082, 21.758], [7.918, 1.094, 18.22], [0.383, 3.256, 14.223], [2.629, 1.073, 17.976], [8.436, 1.084, 23.334], [11.096, 9.838, 22.231], [4.479, 2.831, 23.714], [4.208, 8.1, 19.757], [9.467, 1.086, 19.646], [6.959, 4.586, 21.944], [7.289, 2.839, 23.759], [2.037, 6.332, 23.76], [5.57, 6.336, 20.092], [9.729, 2.837, 23.7], [4.032, 1.023, 19.603], [4.43, 4.581, 21.758], [6.936, 6.315, 18.49], [1.712, 1.086, 21.949], [7.29, 6.337, 23.758], [5.627, 9.72, 20.109], [3.044, 6.51, 19.317], [5.819, 9.812, 14.268], [1.544, 2.799, 18.21], [11.016, 5.113, 14.453], [6.882, 6.757, 16.361], [6.306, 4.095, 15.363], [8.377, 6.384, 19.913], [8.748, 1.045, 16.325], [4.83, 7.096, 16.207], [0.901, 8.76, 14.034], [1.536, 9.843, 17.812], [2.677, 6.75, 16.375], [8.762, 8.116, 16.03], [9.336, 2.37, 14.951], [8.722, 8.168, 14.002], [11.11, 8.083, 18.301], [9.632, 10.043, 12.311], [7.038, 2.562, 16.389], [10.42, 7.454, 12.091], [1.258, 0.155, 14.888]]}, "run_times": ["melt and quench of 2 cells with the learned potential PET-MAD, 64 runs (164 atoms): 2,432 to 6,068 s each on 4 vCPUs (AMD EPYC, Intel Xeon).", "r²SCAN relaxation, 117 runs (164 atoms): 139 to 2,108 s each on 16 vCPUs (AMD EPYC, Intel Xeon).", "HSE06 single point, 2 runs (164 atoms): 415 to 482 s each on 16 vCPUs (AMD EPYC)."]}